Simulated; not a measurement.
{"formula": "IrAsS4", "space_group": "C2/m", "property": "refractive index and optical absorption", "method": {"name": "r²SCAN+rVV10 by independent particles, moved to HSE06's gap, without excitons, local fields, phonons or spin–orbit coupling", "program": "dft", "known_error": "In our tests on 54 crystals with direct gaps over 1.2 eV, it missed the refractive index measured below the gap by 3% on average, while Abbe numbers were about a quarter too high, and absorption near the edge was often only half the measured."}, "notes": ["Local fields would lower the index and the absorption most for light polarised perpendicular to its layers. In our tests on four layered semiconductors, that index less the one within the layers was 0.2 to 0.6 too high, so a large birefringence may be half the real one, and a small one many times too small or of the wrong sign. If p, d or f levels of Ir form a band edge, spin–orbit coupling mixes them, which can brighten a weak or forbidden transition, though not one that parity forbids, and can shrink the spread between polarisations.", "The onsets share the error of HSE06's gap. In our tests on nine compounds of Pd, Pt or Ir without moments, none an oxide, fluoride or chloride, HSE06 missed the measured gap by 0.3 eV on average, either way.", "Coordinates of k are in the reciprocal axes of the conventional cell."], "caution": "The crystal's structure or ground state is in some doubt; see the notes after the results.", "structure": {"cell": {"a": 12.405, "b": 3.495, "c": 5.981, "beta": 117.17}, "sites": [["Ir", "2a", 0, 0, 0], ["As", "2d", 0, 0.5, 0.5], ["S", "4i", 0.1213, 0, 0.7916], ["S", "4i", 0.3877, 0, 0.7281]], "relaxed_in": "r²SCAN+rVV10", "starting_structure": "a calculated one from the Alexandria database"}, "values": {"refractive_index_at_long_wavelengths": 3.42, "electronic_permittivity": 11.7, "refractive_index_at_589_nm": 4.28, "refractive_index_at_589_nm_by_polarisation": {"nearly perpendicular to the bc plane": 3.36, "along b": 4.49, "at 7° from c": 4.88}, "birefringence_at_long_wavelengths": 0.741, "birefringence_at_589_nm": 1.521, "abbe_number": null, "onset_of_direct_absorption_at_1_per_μm_eV": 1.6, "onset_above_band_gap_eV": 0.68, "onset_of_direct_absorption_at_10_per_μm_eV": 1.95, "direct_absorption_at_589_nm_per_μm": 15, "efficiency_of_an_ideal_solar_cell_0.5_μm_thick_by_direct_absorption_percent": 14.3}, "ground_state": {"method": "r²SCAN+rVV10", "program": "dft", "energy_above_hull_meV_per_atom": 9, "magnetic_order": "none"}, "notes_on_the_results": {"notes": ["Every transition is moved up by 0.52 eV, which makes the least direct gap 1.59 eV, as in HSE06. The band gap in HSE06 is 0.92 eV, and without phonons nothing is absorbed between the two.", "The transition across r²SCAN+rVV10's least direct gap, at a point near k = (0.87, 0, −0.47), is weak: its Kane energy 2|p|²/m is 0.86 eV, as a mean over polarisations. The first transition at that point whose mean Kane energy is 1 eV or more lies 0.11 eV higher.", "Some polarisation reaches 1 per μm at 1.59 eV, and at 1.78 eV all of them do, a spread of 0.18 eV. The first polarisation lies at 4° from c and the last along b, 90° apart.", "Up to 9 eV, the mean ε₂, smoothed, has peaks of 12 at 2.5 eV, 12 at 4.3 eV and 13 at 5.4 eV.", "Light of 589 nm lies above the direct gap, so the index there is the real part of a complex one, which we haven't tested and which can change fast with the wavelength. The mean index doesn't rise from 656 nm to 486, where it is 4.20 and 3.63, so it has no Abbe number.", "Sunlight (AM1.5G) offers 52.1 mA/cm² above the band gap of 0.92 eV, of which a film 500 nm thick on a mirror, with no reflection at its front, absorbs 25.3 by direct transitions. With only the radiative loss of a perfect absorber with that gap, a film's efficiency would be 14.3%. With so indirect a gap a real film also absorbs with a phonon's help, as silicon does, and could be far more efficient.", "The remaining notes are on the crystal's structure and ground state.", "In r²SCAN+rVV10, a gap as narrow as this crystal's is often half the real one, or less."]}, "run_times": {"this_property": ["HSE06 single point with band energies (6 atoms, 135 k-points, bands at 11 k-points): 23 s on 16 vCPUs (AMD EPYC).", "HSE06 single point (6 atoms, 135 k-points): 34 s on 16 vCPUs (AMD EPYC).", "r²SCAN+rVV10 single point with independent-particle optics, 2 runs (6 atoms, 288 k-points): 17 s (1 k-point for the optics, 15 empty bands) and 5.9 min (29 empty bands) on 4 vCPUs (AMD EPYC).", "Together these used 40 vCPU-minutes."]}}